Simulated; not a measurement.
{"material": "amorphous SiO₂/largely crystalline HfO₂ with an oxide layer of 50% Lu and 50% Tl", "family": "dipole layers between amorphous silica and largely crystalline hafnia", "design": {"dopant": "Tl", "codopant": "Lu", "share": 50}, "added_cations_1e14_per_cm2": {"Lu": 3.63, "Tl": 3.63}, "method": "Learned potentials made this structure. NEP89 quenched the two films, and PET-MAD relaxed them, and then, with every mass set to 25 u, melted the middle of the stack at 5000 K, held it at 3200 K for 4.5 ps, cooled it to 1400 K in 9 ps and then to 100 K, and relaxed it. r²SCAN at 500 eV (PAW, Γ point, dipole correction) then relaxed it for up to 12 steps, towards 0.12 eV/Å. Atoms tagged 0 stayed where the potentials put them, and those tagged 2 moved as one body. The undoped stacks' and crystalline oxides' values were calculated beforehand in the DFT code, with the same PAW files. A threshold shift is the vacuum step of a blank, which is the same stack with a layer of HfO₂, less this stack's.", "check_against_measurements": "This method missed its check: for six elements, differences between mean shifts were 0.32 V off, where 0.25 was allowed and predicting no change gives 0.44. That supports a large change's direction, and not its size. The other quantities are unchecked. No measured shift was compared for Lu. No measured shift was compared for Tl.", "limits": "There is no silicon channel, gate metal or fixed charge, and the layer was put at the interface by hand. The potentials have no explicit long-range electrostatics. PET-MAD's energies favour large dipoles more than r²SCAN's do, so it probably exaggerates differences between layers. The slab's free faces can set its gap. The melt's height is fixed by an assumed volume for each oxide, which the added thickness mostly repeats.", "note": "This is one small glass. Its step scatters from glass to glass by 0.6 to 1.2 V, depending on the layer, so only the mean of many is a prediction. A state's shares are as the DFT code divides it among the atoms, and another division would give other shares.", "zero_of_the_shifts": "The blank only adds HfO₂ to HfO₂, which should shift nothing, yet its vacuum step lies 0.26 ± 0.05 V from that of the stack with no layer, for an unknown cause. So the zero of these shifts is unsure by about that much, and those from the blank were mostly more negative than the measured ones.", "threshold_shift_of_all_cells_V": {"mean": -0.734, "standard_error": 0.084, "cells": 125, "mean_from_the_stack_with_no_layer": -0.454}, "r2SCAN": {"vacuum_step_hafnia_less_silica_eV": -1.304, "slab_gap_eV": 3.767, "highest_filled_state_shares": {"O": 0.75, "Si": 0.02, "Hf": 0.02, "Lu": 0.02, "Tl": 0.19}, "lowest_empty_state_shares": {"O": 0.32, "Si": 0.01, "Hf": 0.02, "Lu": 0.05, "Tl": 0.6}, "threshold_shift_V": -1.081, "largest_force_left_eV_per_angstrom": 0.067, "dopants": {"Lu": {"effective_coordination_number": 5.36, "oxygen_bond_angstrom": 2.195, "share_of_its_oxygens_on_Si": 0.43, "share_of_its_oxygens_on_Hf": 0.76}, "Tl": {"effective_coordination_number": 2.86, "oxygen_bond_angstrom": 2.633, "share_of_its_oxygens_on_Si": 0.8, "share_of_its_oxygens_on_Hf": 0.4}}, "Si_O_Si_bridges": 40, "oxygens_on_one_Si": 16, "O_O_bonds": 0}, "structure_from_the_learned_potentials": {"cell_angstrom": [10.5, 10.5, 29.0], "elements": "O Si Si Si O O O Si O O O Si Si O Si O Si Si Si O Si O O Si O O O Si Si O O O O O Si O O Si O O Si O O O O Si O O Si O O O O Si O Si O O O Si Si O O Si O O O O O O O O Hf O O Hf O O O O Hf O O Hf Hf O Hf O O O Hf O Hf O O O O O Hf O Hf O O O Hf O O Hf O O Hf Hf O O Hf O O O O Hf Hf O O O O Hf O Hf O O Hf O O O Hf O O O Hf O Hf O O Hf Lu Tl O O Lu O Tl Lu O O O Lu Tl O O Tl", "tags": "1110001111100100011011100101100111000101100000110010101100000111001000012121221112122112221111122121211122121111212222112211112222121122222211211111111111111111", "positions_angstrom": [[0.67, 5.276, 13.103], [4.29, 3.28, 11.058], [6.511, 7.186, 9.119], [1.159, 3.825, 5.896], [6.919, 7.622, 5.912], [6.469, 1.469, 6.133], [10.236, 4.131, 9.826], [9.273, 3.499, 10.966], [10.198, 2.938, 12.172], [9.347, 3.723, 14.55], [4.41, 9.917, 11.119], [8.874, 3.632, 6.221], [10.361, 4.846, 8.396], [2.846, 1.092, 14.999], [3.841, 4.795, 5.7], [1.033, 4.197, 7.482], [7.846, 0.888, 6.81], [8.213, 0.846, 9.933], [3.509, 0.184, 10.032], [4.77, 3.497, 5.301], [6.792, 5.095, 11.428], [9.807, 0.496, 10.161], [6.496, 6.038, 12.692], [8.081, 8.376, 6.795], [1.217, 0.791, 8.132], [8.354, 4.635, 11.648], [1.856, 8.238, 7.313], [1.275, 1.573, 14.844], [0.588, 10.43, 9.348], [8.982, 2.022, 6.515], [10.392, 9.069, 8.765], [3.478, 3.765, 12.327], [5.903, 8.166, 10.234], [6.208, 9.093, 12.783], [2.26, 1.358, 7.03], [3.602, 4.779, 7.299], [3.718, 9.927, 8.523], [0.059, 3.84, 13.52], [2.317, 4.683, 5.107], [8.236, 2.4, 10.385], [1.031, 7.588, 16.146], [7.567, 8.204, 8.355], [1.594, 2.268, 5.881], [10.159, 4.002, 5.27], [4.715, 6.122, 5.378], [6.066, 3.047, 6.184], [9.594, 8.597, 19.92], [7.147, 10.494, 10.806], [0.318, 7.854, 7.789], [0.245, 6.421, 8.562], [1.898, 10.37, 10.354], [8.157, 9.908, 6.254], [2.437, 8.429, 16.384], [4.162, 3.597, 8.241], [0.002, 8.52, 15.321], [5.959, 9.425, 11.252], [7.372, 3.883, 5.659], [3.384, 2.216, 7.842], [7.768, 0.681, 8.396], [3.17, 9.232, 7.147], [5.41, 7.195, 6.388], [3.917, 4.132, 9.716], [6.922, 5.873, 9.975], [5.486, 5.202, 19.146], [5.585, 6.609, 7.903], [2.811, 0.039, 6.253], [3.958, 1.732, 10.462], [9.612, 7.793, 6.668], [8.996, 4.578, 7.544], [4.389, 8.449, 6.456], [5.712, 3.369, 7.756], [4.136, 6.762, 14.366], [4.16, 10.428, 23.464], [2.314, 3.423, 18.108], [5.632, 10.429, 22.079], [3.324, 10.325, 19.773], [2.868, 8.685, 23.836], [8.153, 6.927, 21.885], [2.549, 6.32, 18.008], [6.975, 8.614, 20.206], [0.623, 1.443, 18.408], [8.156, 3.428, 21.886], [1.906, 8.745, 20.241], [4.16, 3.428, 23.467], [6.744, 5.181, 22.371], [1.437, 3.113, 14.19], [8.628, 3.258, 19.611], [5.628, 6.929, 22.077], [0.061, 1.678, 23.887], [0.061, 8.68, 23.89], [5.864, 1.768, 18.527], [9.63, 1.492, 19.931], [2.889, 7.014, 19.835], [5.045, 8.373, 16.42], [1.8, 1.712, 20.185], [2.907, 10.429, 21.878], [5.308, 8.677, 23.892], [7.794, 8.2, 15.366], [9.412, 3.428, 23.467], [5.345, 6.303, 17.951], [1.494, 5.183, 22.365], [7.077, 1.564, 20.178], [5.868, 3.737, 11.31], [2.409, 0.293, 18.062], [1.498, 1.68, 22.364], [0.376, 6.932, 22.074], [4.334, 1.691, 19.942], [6.748, 1.678, 22.372], [4.992, 10.337, 18.361], [9.943, 10.377, 17.896], [3.733, 6.694, 16.352], [8.503, 7.0, 19.842], [5.632, 3.429, 22.08], [6.864, 5.254, 20.027], [1.496, 8.681, 22.362], [0.381, 10.43, 22.073], [0.059, 5.18, 23.89], [5.306, 5.18, 23.893], [7.818, 7.371, 17.985], [3.245, 3.419, 19.879], [9.41, 6.929, 23.467], [8.158, 10.422, 21.886], [9.445, 5.254, 19.626], [7.475, 2.946, 18.027], [7.474, 9.946, 17.929], [8.566, 10.277, 19.684], [2.905, 3.431, 21.883], [9.415, 10.426, 23.466], [8.119, 5.181, 23.84], [8.121, 1.681, 23.842], [6.006, 8.482, 18.31], [2.865, 5.185, 23.836], [1.065, 1.991, 16.401], [4.752, 1.775, 16.724], [6.746, 8.679, 22.37], [2.901, 6.938, 21.881], [0.38, 3.431, 22.074], [2.869, 1.682, 23.835], [4.157, 6.931, 23.465], [5.309, 1.678, 23.893], [8.975, 8.676, 16.837], [10.171, 3.256, 18.271], [8.119, 8.678, 23.843], [3.147, 2.829, 16.392], [0.679, 5.131, 18.316], [1.409, 9.302, 13.121], [5.035, 3.709, 18.627], [4.322, 8.372, 19.541], [3.751, 10.179, 16.495], [3.699, 4.552, 15.704], [8.393, 1.368, 14.056], [2.778, 5.122, 13.76], [0.002, 7.17, 17.388], [1.704, 5.148, 20.229], [4.242, 5.363, 20.187], [6.143, 7.573, 14.118], [9.358, 7.011, 13.094], [1.691, 6.249, 15.507], [0.248, 0.674, 14.069], [7.6, 4.604, 16.035]]}, "structure_after_r2SCAN": {"cell_angstrom": [10.5, 10.5, 29.0], "elements": "O Si Si Si O O O Si O O O Si Si O Si O Si Si Si O Si O O Si O O O Si Si O O O O O Si O O Si O O Si O O O O Si O O Si O O O O Si O Si O O O Si Si O O Si O O O O O O O O Hf O O Hf O O O O Hf O O Hf Hf O Hf O O O Hf O Hf O O O O O Hf O Hf O O O Hf O O Hf O O Hf Hf O O Hf O O O O Hf Hf O O O O Hf O Hf O O Hf O O O Hf O O O Hf O Hf O O Hf Lu Tl O O Lu O Tl Lu O O O Lu Tl O O Tl", "tags": "1110001111100100011011100101100111000101100000110010101100000111001000012121221112122112221111122121211122121111212222112211112222121122222211211111111111111111", "positions_angstrom": [[0.647, 4.817, 13.085], [4.405, 3.116, 10.979], [6.55, 7.142, 9.108], [1.159, 3.825, 5.896], [6.919, 7.622, 5.912], [6.469, 1.469, 6.133], [10.259, 4.076, 9.803], [9.297, 3.371, 10.906], [10.179, 2.619, 12.029], [9.385, 3.139, 14.493], [4.4, 9.799, 11.12], [8.874, 3.632, 6.221], [10.361, 4.846, 8.396], [2.835, 0.434, 14.746], [3.841, 4.795, 5.7], [1.033, 4.197, 7.482], [7.846, 0.888, 6.81], [8.198, 0.784, 9.931], [3.54, 0.108, 10.027], [4.77, 3.497, 5.301], [6.875, 4.992, 11.325], [9.796, 0.457, 10.161], [6.536, 5.93, 12.567], [8.081, 8.376, 6.795], [1.217, 0.791, 8.132], [8.416, 4.516, 11.625], [1.856, 8.238, 7.313], [1.266, 0.95, 14.591], [0.596, 10.429, 9.356], [8.982, 2.022, 6.515], [10.392, 9.069, 8.765], [3.594, 3.362, 12.298], [5.942, 8.063, 10.27], [6.157, 8.972, 12.82], [2.26, 1.358, 7.03], [3.602, 4.779, 7.299], [3.718, 9.927, 8.523], [0.067, 3.363, 13.453], [2.317, 4.683, 5.107], [8.198, 2.351, 10.306], [1.065, 6.936, 16.056], [7.567, 8.204, 8.355], [1.594, 2.268, 5.881], [10.159, 4.002, 5.27], [4.715, 6.122, 5.378], [6.066, 3.047, 6.184], [9.567, 7.905, 19.722], [7.149, 10.405, 10.822], [0.318, 7.854, 7.789], [0.245, 6.421, 8.562], [1.916, 10.346, 10.354], [8.157, 9.908, 6.254], [2.478, 7.745, 16.324], [4.162, 3.597, 8.241], [0.083, 7.909, 15.226], [5.958, 9.325, 11.282], [7.372, 3.883, 5.659], [3.384, 2.216, 7.842], [7.768, 0.681, 8.396], [3.17, 9.232, 7.147], [5.41, 7.195, 6.388], [3.912, 4.063, 9.739], [7.033, 5.804, 9.891], [5.473, 4.492, 18.976], [5.585, 6.609, 7.903], [2.811, 0.039, 6.253], [4.137, 1.607, 10.322], [9.612, 7.793, 6.668], [8.996, 4.578, 7.544], [4.389, 8.449, 6.456], [5.712, 3.369, 7.756], [4.11, 6.252, 14.24], [4.145, 9.683, 23.266], [2.298, 2.685, 17.882], [5.617, 9.684, 21.881], [3.297, 9.617, 19.577], [2.852, 7.94, 23.638], [8.137, 6.182, 21.686], [2.581, 5.568, 17.851], [6.952, 7.869, 20.021], [0.619, 0.757, 18.192], [8.14, 2.683, 21.688], [1.892, 8.013, 20.047], [4.145, 2.683, 23.268], [6.729, 4.436, 22.172], [1.446, 2.536, 14.035], [8.622, 2.559, 19.405], [5.612, 6.184, 21.878], [0.046, 0.933, 23.689], [0.045, 7.934, 23.691], [5.842, 1.069, 18.34], [9.639, 0.802, 19.738], [2.898, 6.301, 19.654], [5.101, 7.739, 16.222], [1.794, 0.988, 19.983], [2.892, 9.684, 21.68], [5.293, 7.932, 23.694], [7.864, 7.71, 15.155], [9.397, 2.683, 23.269], [5.351, 5.62, 17.801], [1.478, 4.438, 22.167], [7.066, 0.826, 19.982], [5.949, 3.647, 11.188], [2.382, -0.414, 17.872], [1.482, 0.935, 22.165], [0.361, 6.186, 21.876], [4.323, 0.979, 19.754], [6.732, 0.933, 22.174], [4.971, 9.645, 18.165], [9.933, 9.699, 17.704], [3.777, 6.019, 16.235], [8.5, 6.297, 19.637], [5.617, 2.684, 21.882], [6.86, 4.525, 19.835], [1.481, 7.936, 22.164], [0.366, 9.685, 21.875], [0.044, 4.435, 23.691], [5.29, 4.435, 23.694], [7.816, 6.692, 17.775], [3.222, 2.705, 19.675], [9.395, 6.184, 23.268], [8.143, 9.677, 21.688], [9.439, 4.549, 19.418], [7.455, 2.238, 17.841], [7.469, 9.273, 17.782], [8.558, 9.607, 19.523], [2.89, 2.686, 21.684], [9.4, 9.681, 23.268], [8.103, 4.436, 23.642], [8.106, 0.936, 23.643], [6.011, 7.809, 18.144], [2.85, 4.44, 23.638], [1.031, 1.269, 16.163], [4.693, 1.117, 16.543], [6.73, 7.934, 22.172], [2.885, 6.193, 21.682], [0.364, 2.686, 21.876], [2.853, 0.936, 23.637], [4.142, 6.185, 23.267], [5.294, 0.933, 23.694], [9.013, 8.035, 16.703], [10.146, 2.556, 18.049], [8.103, 7.933, 23.644], [3.127, 2.194, 16.137], [0.678, 4.421, 18.11], [1.692, 8.758, 12.95], [5.021, 3.009, 18.448], [4.305, 7.671, 19.341], [3.734, 9.535, 16.314], [3.738, 3.941, 15.548], [8.406, 0.741, 13.823], [2.749, 4.666, 13.658], [0.007, 6.488, 17.253], [1.698, 4.396, 20.029], [4.241, 4.647, 20.024], [6.065, 7.314, 14.065], [9.424, 6.817, 12.981], [1.706, 5.586, 15.436], [0.292, 0.067, 13.724], [7.597, 3.965, 15.855]]}, "run_times": ["melt and quench of 2 cells with the learned potential PET-MAD, 64 runs (160 atoms): 1,968 to 5,215 s each on 4 vCPUs (AMD EPYC, Intel Xeon).", "r²SCAN relaxation, 125 runs (160 atoms): 128 to 1,288 s each on 16 vCPUs (AMD EPYC, Intel Xeon).", "HSE06 single point, 4 runs (160 atoms): 514 to 918 s each on 16 vCPUs (AMD EPYC, Intel Xeon)."]}